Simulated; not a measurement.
{"formula": "Na3AmBr6", "space_group": "R3", "property": "relaxed structure and formation energy", "method": {"name": "r²SCAN+rVV10", "program": "dft", "known_error": "On compounds of Pa to Cm in our tests, with or without rVV10, it missed over 50 measured formation enthalpies by 0.07 to 0.08 eV per atom and 147 volumes by 2.2% on average."}, "notes": ["DFT took every step of the relaxation. No distortion of lower symmetry was looked for, except any that an order of spins or orbitals brings, so the crystal may be unstable against one.", "The values with spin–orbit coupling rest on a further run, with no atom moved and the spins started along c. All the others leave it out. With Pa to Cm we haven't tested the coupling's effect on the formation energy against measurement, and it can differ much between functionals and between programs.", "The hull is built from a list of measured and predicted phases of these elements, in the same method. Most of those were relaxed by a learned potential and then loosely by DFT, which in a few left the potential's cell as it was.", "In our tests the cohesive energies of Th to Cm missed by up to 1 eV per atom.", "The density takes Am's mass number as 243.", "A label such as Na1 counts that element's sites, in the structure's order.", "Nearly all the compounds of Am from which the hull is built are copies of like elements' compounds, so a missing competing phase is likelier than usual.", "A partly filled 5f shell has several states in r²SCAN, and a calculation can end in one that is up to 0.1 eV per atom above the lowest, with another gap and another ranking of the magnetic orders. In our tests against measurement, r²SCAN bound trivalent americium too weakly, by about 0.8 eV for each Am atom, and tetravalent by 0.4. So it can make americium divalent where it really isn't.", "The moments on americium are the spins alone, without the orbital moment. In trivalent americium, the usual kind, the orbital moment cancels the spin, so americium may really have no moment.", "Americium has no stable isotope, so this crystal is radioactive.", "Its two gaps alone don't show whether spin–orbit coupling has inverted the bands.", "With spin–orbit coupling a gap in r²SCAN+rVV10 is usually too narrow, unless the bands are inverted, so it needn't be nearer the real one than the gap without.", "r²SCAN+rVV10 can choose the wrong magnetic order, or give one to a crystal that really has none."], "caution": "Some of these results are doubtful; see the notes after them.", "structure": {"cell": {"a": 7.292, "c": 19.988}, "sites": [["Na", "3a", 0, 0, 0], ["Na", "3a", 0, 0, 0.1936], ["Na", "3a", 0, 0, 0.494], ["Am", "3a", 0, 0, 0.6869], ["Br", "9b", 0.0274, 0.3451, 0.7628], ["Br", "9b", 0.0256, 0.6641, 0.2625]], "relaxed_in": "r²SCAN+rVV10", "before_relaxation": {"source": "a guess, made by putting other elements into another crystal's structure, with its cell estimated from like compounds, by learned potentials and a fit to DFT's volumes", "space_group": "R3", "cell": {"a": 7.382, "c": 20.076}, "sites": [["Na", "3a", 0, 0, 0], ["Na", "3a", 0, 0, 0.1973], ["Na", "3a", 0, 0, 0.4933], ["Am", "3a", 0, 0, 0.6889], ["Br", "9b", 0.03, 0.34, 0.7632], ["Br", "9b", 0.0335, 0.6684, 0.2659]]}}, "values": {"formation_energy_eV_per_atom": -1.791, "energy_above_hull_meV_per_atom": 26, "cohesive_energy_eV_per_atom": 3.28, "band_gap_eV": 0.57, "gap_is_direct": false, "least_direct_gap_eV": 0.63, "density_g_per_cm3": 4.28, "volume_Å3_per_atom": 30.68, "magnetic_order": "ferromagnetic", "kind_of_order_is_decided_in_this_method": false, "net_moment_μB_per_formula_unit": 6.0, "formation_energy_with_spin_orbit_eV_per_atom": -1.798, "band_gap_with_spin_orbit_eV": 0.37, "dimensions_of_bonding": 3, "is_polar": true, "nearest_neighbours_Å": {"Am–Br": 2.86, "Na–Br": 2.89}, "neighbours": {"Na1": "6 Br (3 at 2.89 and 3 at 2.99 Å) [NaBr₆ octahedron, angles 83 to 98°]", "Na2": "6 Br (3 at 2.90 and 3 at 3.01 Å) [NaBr₆ octahedron, angles 83 to 99°]", "Na3": "6 Br (3 at 2.89 and 3 at 3.02 Å) [NaBr₆ octahedron, angles 80 to 102°]", "Am": "6 Br (3 at 2.86 and 3 at 2.88 Å) [AmBr₆ octahedron, angles 84 to 94°]", "Br1": "1 Am at 2.86 Å and 3 Na (1 at 2.89, 1 at 2.99 and 1 at 3.01 Å)", "Br2": "1 Am at 2.88 Å and 3 Na (1 at 2.89, 1 at 2.90 and 1 at 3.02 Å)"}, "shortest_distances_of_other_pairs_Å": {"Na–Am": 3.86, "Na–Na": 3.87}, "lowest_mixture_of_other_formulas": [{"formula": "NaBr", "space_group": "Fm-3m", "share_of_atoms": 0.6, "formation_energy_eV_per_atom": -1.8, "structure_is_from": "the Materials Project"}, {"formula": "AmBr3", "space_group": "Cmcm", "share_of_atoms": 0.4, "formation_energy_eV_per_atom": -1.842, "structure_is_by_analogy": true}], "energy_above_that_mixture_meV_per_atom": 26}, "notes_on_the_results": {"notes": ["Through its 6 Br, Na1 shares a face with 1 Na, edges with 3 Am, and corners with 9 Na (Na–Br–Na 122 to 134°). Through its 6 Br, Na2 shares a face with 1 Na, edges with 3 Na, and corners with 3 Na (Na–Br–Na 122°) and 6 Am. Through its 6 Br, Na3 shares a face with 1 Am, edges with 3 Na, and corners with 6 Na (Na–Br–Na 128 to 134°) and 3 Am. Through its 6 Br, Am shares a face with 1 Na, edges with 3 Na, and corners with 9 Na.", "The formation energy is relative to bcc Na, double hcp Am (antiferromagnetic in r²SCAN+rVV10, unlike the real metal) and solid Br₂.", "Another structure of this formula, one built by analogy with a form of Na₃SmBr₆, in space group P1, lies 3 meV per atom above the crystal, which counts as a tie, and has nearly the same volume.", "The relaxed crystal is itself among the listed phases, one built by analogy with a form of Na₃GdBr₆.", "The magnetic order is undecided, since the lowest states are too close to rank with confidence. The spins lie 7.2 Å or more apart and hardly couple, so they would be paramagnetic at all but the lowest temperatures.", "A distortion to a lower symmetry strains the crystal by up to 1.4% and shifts atoms by up to 0.05 Å, which is averaged out in the structure that is given.", "The band gap is indirect, from Γ to the zone-boundary point k = (0, 0.5, 1). Both edges of the gap belong to the majority spin. The least direct gap within one spin lies at a point near k = (0.13, 0.18, 0.23). r²SCAN puts the filled 5f levels of americium too high and the empty ones too low, so the real gap may be much wider than r²SCAN's, as it was by 1.5 to 2 eV in our tests of three dioxides. Here k is in the reciprocal axes of the conventional cell."]}, "run_times": {"relaxation_and_ground_state": ["r²SCAN+rVV10 single point, 2 runs (10 atoms, spin-polarised): 54 s (4×4×4 k-mesh, light settings) and 2.4 min (3×3×3 k-mesh) on 4 vCPUs (Intel Xeon).", "r²SCAN+rVV10 single point, 17 runs (spin-polarised): from 13 s (10 atoms, 108 k-points, light settings) to 3.5 min (20 atoms, 72 k-points) on 16 vCPUs (Intel Xeon), summing to 21 min.", "r²SCAN+rVV10 relaxation, 3 runs (spin-polarised): from 3.1 min (10 atoms, 5×5×5 k-mesh, 6 steps) to 11 min (20 atoms, 32 k-points, 7 steps) on 16 vCPUs (Intel Xeon), summing to 20 min.", "r²SCAN+rVV10 single point with band energies, 3 runs (10 atoms, spin-polarised): from 94 s (48 k-points, bands at 22 k-points) to 3.4 min (5×5×5 k-mesh, bands at 260 k-points) on 16 vCPUs (Intel Xeon), summing to 7.2 min.", "r²SCAN+rVV10+SOC single point with band energies, 2 runs (10 atoms, 48 k-points): 5.4 min (bands at 22 k-points) and 16 min (with a search for the band edges over many further k-points) on 16 vCPUs (Intel Xeon).", "Together these used 19 vCPU-hours."]}}